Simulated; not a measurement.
{"material": "amorphous SiO₂/largely crystalline HfO₂ with an oxide layer of 50% Sr and 50% Y", "family": "dipole layers between amorphous silica and largely crystalline hafnia", "design": {"dopant": "Sr", "codopant": "Y", "share": 50}, "added_cations_1e14_per_cm2": {"Sr": 3.63, "Y": 3.63}, "method": "Learned potentials made this structure. NEP89 quenched the two films, and PET-MAD relaxed them, and then, with every mass set to 25 u, melted the middle of the stack at 5000 K, held it at 3200 K for 4.5 ps, cooled it to 1400 K in 9 ps and then to 100 K, and relaxed it. r²SCAN at 500 eV (PAW, Γ point, dipole correction) then relaxed it for up to 12 steps, towards 0.12 eV/Å. Atoms tagged 0 stayed where the potentials put them, and those tagged 2 moved as one body. The undoped stacks' and crystalline oxides' values were calculated beforehand in the DFT code, with the same PAW files. A threshold shift is the vacuum step of a blank, which is the same stack with a layer of HfO₂, less this stack's.", "check_against_measurements": "This method missed its check: for six elements, differences between mean shifts were 0.32 V off, where 0.25 was allowed and predicting no change gives 0.44. That supports a large change's direction, and not its size. The other quantities are unchecked. Measured with Sr alone, in other stacks: the most negative of five caps of unknown dose (Kirsch et al., Applied Physics Letters, 2008), whose shifts were 0.25 to 0.6 V in size (Sivasubramani et al., VLSI Symposium 2007). Measured with Y alone, in other stacks: −0.14 V for 0.1 nm of its oxide, and −0.22 V for 0.7 nm (Zheng et al., IEEE Transactions on Electron Devices, 2022).", "limits": "There is no silicon channel, gate metal or fixed charge, and the layer was put at the interface by hand. The potentials have no explicit long-range electrostatics. PET-MAD's energies favour large dipoles more than r²SCAN's do, so it probably exaggerates differences between layers. The slab's free faces can set its gap. The melt's height is fixed by an assumed volume for each oxide, which the added thickness mostly repeats.", "note": "This is one small glass. Its step scatters from glass to glass by 0.6 to 1.2 V, depending on the layer, so only the mean of many is a prediction. A state's shares are as the DFT code divides it among the atoms, and another division would give other shares.", "zero_of_the_shifts": "The blank only adds HfO₂ to HfO₂, which should shift nothing, yet its vacuum step lies 0.26 ± 0.05 V from that of the stack with no layer, for an unknown cause. So the zero of these shifts is unsure by about that much, and those from the blank were mostly more negative than the measured ones.", "threshold_shift_of_all_cells_V": {"mean": -0.611, "standard_error": 0.078, "cells": 128, "mean_from_the_stack_with_no_layer": -0.346}, "r2SCAN": {"vacuum_step_hafnia_less_silica_eV": -0.608, "slab_gap_eV": 4.296, "highest_filled_state_shares": {"Si": 0.0, "O": 0.95, "Hf": 0.05, "Y": 0.0, "Sr": 0.0}, "lowest_empty_state_shares": {"Si": 0.04, "O": 0.63, "Hf": 0.16, "Y": 0.08, "Sr": 0.08}, "threshold_shift_V": -1.534, "largest_force_left_eV_per_angstrom": 0.726, "dopants": {"Sr": {"effective_coordination_number": 5.09, "oxygen_bond_angstrom": 2.525, "share_of_its_oxygens_on_Si": 0.56, "share_of_its_oxygens_on_Hf": 0.44}, "Y": {"effective_coordination_number": 4.87, "oxygen_bond_angstrom": 2.233, "share_of_its_oxygens_on_Si": 0.47, "share_of_its_oxygens_on_Hf": 0.59}}, "Si_O_Si_bridges": 42, "oxygens_on_one_Si": 12, "O_O_bonds": 0}, "structure_from_the_learned_potentials": {"cell_angstrom": [10.5, 10.5, 29.0], "elements": "Si Si O O O Si O Si Si O O Si O O Si O O O O O O Si O O Si Si Si Si O O O Si O O O O Si O Si O O O O O Si O O O Si O O Si O Si O O Si O O O Si O Si O O O O O Si O Si O Hf O Hf O O O O O O O O O Hf Hf Hf Hf O O O O O O O Hf Hf Hf O O O O O Hf Hf O O O O Hf O Hf O O O Hf O Hf Hf O Hf O O Hf O O O O Hf Hf Hf O Hf O O O O O Hf O Hf O O O O Y O O Sr Sr O O Sr Sr O Y O O O Y Y O", "tags": "110100111011100001001011010000100110001000000011011111000101111100111011111111111121212121222112112221222221222212122122121212212121112121111222111111111111111111", "positions_angstrom": [[10.077, 4.715, 12.7], [5.738, 7.558, 9.363], [6.332, 1.3, 5.068], [0.18, 3.771, 13.856], [5.314, 8.679, 8.276], [4.929, 1.329, 5.922], [8.644, 1.4, 12.947], [7.898, 3.762, 10.45], [3.041, 8.647, 15.06], [9.841, 3.925, 6.795], [0.886, 5.54, 12.049], [8.81, 1.15, 11.337], [1.607, 3.193, 11.305], [1.359, 10.039, 5.315], [8.41, 9.022, 7.262], [3.289, 8.158, 5.495], [5.456, 6.79, 6.292], [3.4, 4.906, 12.367], [3.045, 9.826, 7.508], [9.927, 9.384, 6.833], [4.494, 6.652, 9.919], [8.284, 3.799, 7.257], [2.288, 1.274, 9.84], [1.722, 7.916, 14.516], [10.483, 0.13, 5.96], [8.281, 7.227, 12.942], [7.74, 1.018, 5.843], [6.879, 6.454, 6.986], [4.402, 2.863, 6.002], [0.426, 1.409, 6.83], [10.331, 1.332, 10.857], [3.821, 6.833, 6.274], [3.861, 0.31, 5.232], [6.104, 0.458, 13.42], [7.795, 2.135, 10.592], [8.003, 7.577, 6.657], [0.567, 2.962, 7.222], [3.082, 6.84, 7.753], [1.02, 2.178, 10.169], [7.867, 2.301, 6.829], [8.279, 9.181, 8.854], [9.19, 0.723, 5.089], [6.716, 6.516, 8.605], [3.444, 5.372, 5.648], [4.472, 10.071, 8.281], [1.948, 3.514, 6.647], [9.269, 5.959, 13.409], [4.417, 10.434, 9.832], [2.856, 9.693, 5.878], [8.523, 8.333, 14.089], [6.582, 4.466, 10.964], [3.488, 5.811, 8.928], [6.471, 8.313, 10.564], [7.222, 1.654, 13.696], [8.104, 3.951, 8.849], [0.556, 2.949, 8.84], [3.469, 4.04, 6.597], [2.269, 9.497, 11.139], [7.447, 10.14, 6.624], [6.769, 6.711, 12.969], [4.419, 0.492, 13.495], [4.178, 7.527, 15.322], [2.129, 4.7, 11.392], [9.206, 4.147, 11.429], [3.98, 4.497, 8.102], [5.157, 0.792, 7.456], [2.312, 5.399, 9.943], [8.291, 10.161, 11.184], [3.134, 0.242, 10.773], [7.414, 4.981, 6.561], [8.026, 8.785, 10.445], [8.789, 7.682, 11.398], [7.434, 6.575, 19.761], [4.056, 4.788, 18.309], [7.703, 1.422, 19.864], [5.714, 9.803, 16.544], [9.426, 0.248, 19.841], [7.198, 5.108, 18.123], [7.575, 7.874, 18.124], [0.183, 2.696, 18.121], [7.667, 2.616, 18.243], [9.307, 2.786, 20.274], [2.315, 9.615, 23.923], [5.765, 7.923, 20.202], [2.313, 2.931, 22.398], [2.013, 3.951, 18.211], [5.812, 8.18, 22.403], [9.154, 9.228, 18.561], [4.063, 6.776, 21.917], [5.95, 2.493, 20.286], [9.314, 9.611, 23.928], [7.563, 9.298, 22.11], [2.312, 1.554, 23.87], [0.437, 7.999, 18.198], [2.42, 2.571, 16.784], [4.065, 0.265, 23.495], [2.352, 9.056, 18.413], [9.157, 4.081, 18.36], [2.313, 6.805, 23.873], [0.563, 9.298, 22.107], [0.566, 6.777, 21.916], [9.221, 10.046, 16.755], [0.563, 4.048, 22.105], [5.813, 2.931, 22.398], [7.564, 0.264, 23.496], [2.311, 4.363, 23.924], [7.562, 6.778, 21.917], [2.355, 7.99, 20.177], [4.062, 1.527, 21.914], [7.564, 5.514, 23.496], [0.566, 1.526, 21.912], [9.314, 2.93, 22.397], [9.25, 7.947, 20.257], [5.815, 4.359, 23.927], [4.048, 10.158, 18.702], [4.063, 5.515, 23.498], [7.565, 1.526, 21.913], [4.159, 5.944, 16.464], [0.564, 5.514, 23.495], [9.314, 6.801, 23.87], [0.545, 1.579, 19.792], [4.064, 4.049, 22.109], [2.37, 5.28, 16.217], [9.314, 8.18, 22.402], [4.124, 7.442, 18.086], [4.066, 9.301, 22.106], [9.313, 1.55, 23.866], [9.173, 5.491, 19.864], [2.314, 8.181, 22.4], [5.678, 9.042, 18.391], [0.564, 0.265, 23.494], [2.177, 5.482, 19.839], [3.98, 6.384, 19.875], [0.4, 5.263, 18.062], [5.813, 9.609, 23.932], [1.287, 0.11, 18.71], [9.314, 4.361, 23.925], [2.139, 2.815, 19.965], [5.811, 3.77, 18.826], [5.334, 2.73, 17.178], [0.449, 6.593, 19.731], [5.814, 1.549, 23.865], [7.564, 4.049, 22.108], [5.811, 6.8, 23.873], [4.036, 1.518, 14.658], [4.018, 1.042, 16.832], [9.018, 4.1, 16.332], [7.133, 10.248, 18.997], [2.346, 7.608, 12.237], [2.643, 3.504, 14.482], [5.747, 5.377, 20.181], [5.233, 4.874, 15.196], [10.134, 1.899, 15.873], [0.129, 6.351, 15.704], [7.668, 1.45, 15.257], [7.557, 9.676, 15.459], [6.682, 3.157, 13.634], [3.764, 9.535, 13.843], [3.799, 1.0, 12.088], [6.94, 3.556, 15.913], [5.663, 4.965, 12.786], [2.714, 9.549, 16.381]]}, "structure_after_r2SCAN": {"cell_angstrom": [10.5, 10.5, 29.0], "elements": "Si Si O O O Si O Si Si O O Si O O Si O O O O O O Si O O Si Si Si Si O O O Si O O O O Si O Si O O O O O Si O O O Si O O Si O Si O O Si O O O Si O Si O O O O O Si O Si O Hf O Hf O O O O O O O O O Hf Hf Hf Hf O O O O O O O Hf Hf Hf O O O O O Hf Hf O O O O Hf O Hf O O O Hf O Hf Hf O Hf O O Hf O O O O Hf Hf Hf O Hf O O O O O Hf O Hf O O O O Y O O Sr Sr O O Sr Sr O Y O O O Y Y O", "tags": "110100111011100001001011010000100110001000000011011111000101111100111011111111111121212121222112112221222221222212122122121212212121112121111222111111111111111111", "positions_angstrom": [[9.723, 4.768, 12.598], [5.705, 7.534, 9.361], [6.332, 1.3, 5.068], [-0.229, 3.766, 13.705], [5.314, 8.679, 8.276], [4.929, 1.329, 5.922], [8.18, 1.567, 12.938], [7.523, 3.832, 10.371], [2.42, 8.929, 14.915], [9.841, 3.925, 6.795], [0.484, 5.38, 11.702], [8.488, 1.338, 11.351], [1.664, 3.14, 11.177], [1.359, 10.039, 5.315], [8.41, 9.022, 7.262], [3.289, 8.158, 5.495], [5.456, 6.79, 6.292], [3.02, 5.069, 12.34], [3.045, 9.826, 7.508], [9.927, 9.384, 6.833], [4.481, 6.613, 9.91], [8.284, 3.799, 7.257], [1.782, 0.89, 9.888], [1.088, 8.291, 14.299], [10.483, 0.13, 5.96], [8.08, 7.32, 12.938], [7.74, 1.018, 5.843], [6.879, 6.454, 6.986], [4.402, 2.863, 6.002], [0.426, 1.409, 6.83], [10.016, 1.66, 10.974], [3.821, 6.833, 6.274], [3.861, 0.31, 5.232], [5.663, 0.643, 13.363], [7.421, 2.202, 10.538], [8.003, 7.577, 6.657], [0.567, 2.962, 7.222], [3.082, 6.84, 7.753], [0.855, 2.14, 10.193], [7.867, 2.301, 6.829], [8.279, 9.181, 8.854], [9.19, 0.723, 5.089], [6.716, 6.516, 8.605], [3.444, 5.372, 5.648], [4.472, 10.071, 8.281], [1.948, 3.514, 6.647], [9.231, 6.172, 13.315], [4.26, 10.546, 9.778], [2.856, 9.693, 5.878], [8.174, 8.417, 14.101], [6.141, 4.514, 10.714], [3.454, 5.805, 8.924], [6.408, 8.351, 10.552], [6.734, 1.887, 13.628], [8.104, 3.951, 8.849], [0.556, 2.949, 8.84], [3.469, 4.04, 6.597], [2.41, 9.181, 11.081], [7.447, 10.14, 6.624], [6.654, 6.668, 12.818], [3.971, 0.742, 13.426], [3.498, 7.782, 15.224], [1.9, 4.723, 11.256], [8.656, 4.302, 11.483], [3.98, 4.497, 8.102], [5.157, 0.792, 7.456], [2.184, 5.436, 9.832], [8.164, 10.291, 11.144], [2.938, 0.097, 10.716], [7.414, 4.981, 6.561], [7.924, 8.9, 10.431], [8.724, 7.858, 11.436], [6.762, 6.89, 19.644], [3.388, 5.096, 18.205], [7.027, 1.758, 19.73], [5.156, 10.074, 16.39], [8.763, 0.601, 19.674], [6.551, 5.427, 18.017], [6.92, 8.171, 18.001], [-0.467, 3.014, 17.988], [6.996, 2.935, 18.092], [8.621, 3.127, 20.128], [1.624, 9.962, 23.79], [5.094, 8.26, 20.071], [1.622, 3.277, 22.265], [1.358, 4.268, 18.087], [5.121, 8.526, 22.27], [8.47, 9.55, 18.455], [3.372, 7.123, 21.784], [5.289, 2.84, 20.154], [8.624, 9.958, 23.795], [6.872, 9.645, 21.978], [1.621, 1.901, 23.737], [-0.221, 8.314, 18.057], [1.788, 2.85, 16.662], [3.374, 0.612, 23.362], [1.697, 9.398, 18.285], [8.5, 4.402, 18.234], [1.622, 7.152, 23.74], [-0.128, 9.645, 21.975], [-0.125, 7.124, 21.784], [8.591, 10.302, 16.615], [-0.128, 4.395, 21.972], [5.122, 3.278, 22.265], [6.873, 0.611, 23.363], [1.62, 4.71, 23.791], [6.871, 7.125, 21.784], [1.69, 8.319, 20.032], [3.371, 1.874, 21.781], [6.873, 5.861, 23.364], [-0.125, 1.873, 21.779], [8.623, 3.277, 22.264], [8.586, 8.287, 20.126], [5.124, 4.706, 23.794], [3.418, 10.477, 18.52], [3.372, 5.861, 23.366], [6.874, 1.873, 21.78], [3.555, 6.241, 16.364], [-0.127, 5.861, 23.362], [8.623, 7.148, 23.738], [-0.122, 1.911, 19.666], [3.373, 4.396, 21.977], [1.746, 5.596, 16.133], [8.623, 8.527, 22.269], [3.509, 7.744, 17.958], [3.376, 9.648, 21.973], [8.622, 1.897, 23.733], [8.513, 5.825, 19.739], [1.624, 8.528, 22.268], [5.037, 9.346, 18.246], [-0.127, 0.612, 23.361], [1.507, 5.811, 19.717], [3.314, 6.712, 19.761], [-0.254, 5.585, 17.952], [5.122, 9.955, 23.799], [0.669, 0.454, 18.609], [8.623, 4.708, 23.792], [1.458, 3.158, 19.846], [5.149, 4.103, 18.696], [4.658, 3.024, 17.066], [-0.209, 6.924, 19.614], [5.124, 1.896, 23.732], [6.873, 4.396, 21.975], [5.12, 7.147, 23.74], [3.598, 1.879, 14.487], [3.392, 1.334, 16.673], [8.389, 4.418, 16.195], [6.476, 10.559, 18.889], [0.963, 7.812, 11.994], [2.192, 3.838, 14.435], [5.077, 5.703, 20.06], [4.647, 5.172, 15.105], [9.612, 2.2, 15.729], [-0.455, 6.825, 15.757], [7.117, 1.719, 15.198], [6.992, 9.909, 15.301], [6.173, 3.374, 13.488], [3.276, 9.871, 13.889], [3.443, 1.066, 11.942], [6.32, 3.812, 15.821], [5.258, 5.155, 12.547], [2.034, 9.801, 16.249]]}, "run_times": ["melt and quench of 2 cells with the learned potential PET-MAD, 64 runs (162 atoms): 1,998 to 7,492 s each on 4 vCPUs (AMD EPYC, Intel Xeon).", "r²SCAN relaxation, 128 runs (162 atoms): 122 to 1,138 s each on 16 vCPUs (AMD EPYC, Intel Xeon).", "HSE06 single point, 4 runs (162 atoms): 464 to 1,174 s each on 16 vCPUs (AMD EPYC, Intel Xeon)."]}